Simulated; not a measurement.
{"formula": "CaNiZn11", "space_group": "C2/m", "property": "Bader charges", "method": {"name": "r²SCAN, with Bader's analysis of the density", "program": "our DFT code", "known_error": "In our tests on over 100 crystals, our DFT code's and VASP's mean charges of an element differed by 0.01 e in the median, and by about 0.3 e at most, in perchlorates, where our DFT code's match a calculation with all the electrons."}, "notes": ["Sites are numbered by element in the order of the structure's list, and are given only where an element's atoms differ by 0.05 e or more.", "A Bader charge is not an oxidation state: in a salt it's usually smaller, and in an alloy it also counts how the atoms share the space.", "Our own script averages the atoms' charges, and gives any maximum of the density on a bond between two like atoms of a non-metal or metalloid to those atoms.", "Electrons between the atoms, as in an electride, count as an atom's unless the density has a maximum there."], "structure": {"cell": {"a": 5.014, "b": 12.454, "c": 6.689, "beta": 111.88}, "sites": [["Ca", "2a", 0, 0, 0], ["Ni", "2d", 0, 0.5, 0.5], ["Zn", "2c", 0, 0, 0.5], ["Zn", "4e", 0.25, 0.25, 0], ["Zn", "8j", 0.1045, 0.3913, 0.2239], ["Zn", "8j", 0.1954, 0.1726, 0.3591]], "relaxed_in": "r²SCAN", "starting_structure": "a calculated one from the Alexandria database"}, "values": {"mean_charges_e": {"Ca": 1.35, "Ni": -0.44, "Zn": -0.08}, "charges_of_unlike_sites_e": {"Zn1": -0.06, "Zn2": -0.17, "Zn3": -0.11, "Zn4": -0.01}, "mean_basin_volumes_Å3": {"Ca": 13.3, "Ni": 14.0, "Zn": 15.1}}, "ground_state": {"method": "r²SCAN", "program": "our DFT code", "energy_above_hull_meV_per_atom": 38, "magnetic_order": "none"}, "run_times": {"this_property": ["Our DFT code, r²SCAN single point with Bader charges (13 atoms, 450 k-points): 25 s on 16 vCPUs (AMD EPYC)."]}}